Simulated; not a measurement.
{"material": "V₃Ir on Cd₂SeTe(110)", "family": "metallic compounds on III–V and II–VI semiconductors", "design": {"semiconductor": "Cd2SeTe", "face": "(110)", "contact": "V3Ir"}, "name": "V₃Ir on Cd₂SeTe(110)", "semiconductor": "Cd2SeTe", "semiconductor_face": "(110)", "contact": "V3Ir", "contact_structure": "relaxed from COD 1523683", "contact_space_group": "Pm-3n", "spin": "none, so any magnetic order is left out", "terminating_element": null, "segregated_element": null, "method": "Periodic cells of alternating semiconductor and contact, each with two interfaces and its own orientation of the contact, which takes the strain. The learned potential PET-MAD chose each cell's endings and arrangement. Our DFT code then relaxed all but the semiconductor's middle in r²SCAN (PAW, 480 eV). A barrier joins r²SCAN's Fermi level to the bulk's HSE06 band edges through the electrostatic potential in that middle, with spin–orbit coupling in the valence edge. It and the interface energy are means of the cell's two interfaces. The interface energy is against the bulk semiconductor and the strained contact, whose strain energy is the learned potential's, at the chemical potentials given, which are in the middle of any range that is left free, and against the pure element for any added atoms. That with no reservoir has each cell at the potentials that favour it least, of those that the two crystals allow with the difference between the two mixed elements held as given. A relaxation has settled once its forces are under 0.12 eV/Å and the next step promises under 0.03 eV, or once they are under 0.35 eV/Å and two steps have gained under 0.03 eV.", "check_against_measurements": {"summary": "This method failed its comparison with measurements on such contacts. Against 47 published barriers of cleanly laid contacts on III–V crystals, nearly all pure metals and two on an antimony-covered face, it was 0.30 eV off (root mean square), and 0.19 eV too low on average. The difference between two contacts on one crystal was 0.22 eV off, which is worse than the 0.17 eV of predicting none, though the difference between two semiconductors under one metal did beat that. These compounds, the ordered alloys and interface energies are unchecked. So these values are this method's, and aren't known to be a real contact's.", "properties": {}}, "notes": ["with one cell, the barrier is that of the arrangement found, and another search could give a different one", "every interface is clean and at 0 K; the search lets the outer 3 to 4 Å of each crystal mix, which for a reactive metal can take up most or all of the contact, as that may be only 11 Å thick", "the search is short and can miss the lowest arrangement, and the barriers have no image lowering or band bending", "the k-mesh is shifted to leave out the zone's centre, so states at a band's very edge aren't sampled; a negative barrier means that the Fermi level lies in the band, and its size is rough", "VASP supplied the band edges' small steps from the k-mesh to the true extrema, and the spin–orbit shift", "the two mixed elements' chemical potentials differ as the energies of formation of CdSe and CdTe do, or as nearly as the contact allows", "Cd₂SeTe is an ordered crystal, which stands for the alloy with equal parts", "a parent compound's calculated gap is 0.2 to 0.4 eV too narrow, so this crystal's is probably narrower than the real alloy's", "the comparison with measurements above has no II–VI crystal; in a separate one, electron barriers on ZnS, ZnTe and CdTe were nearly 0.4 eV too low"], "caution": "Some of these results are doubtful; see the notes after them.", "electron_barrier_eV": -0.29, "hole_barrier_eV": 1.39, "hse06_band_gap_eV": 1.1, "interface_energy_J_per_m2": 1.51, "interface_energy_with_no_reservoir_J_per_m2": 1.84, "values_are": "means over the cells", "cells_without_a_result": 0, "barrier_standard_error_eV": 0.22, "barrier_standard_error_is": "from the difference between a cell's two interfaces", "chemical_potentials_against_the_elements_eV": {"Cd": -0.55, "Se": -0.95, "Te": -0.55, "V": -0.38, "Ir": -1.13}, "cells": [{"contact_face": "(100)", "contact_strains_percent": [0.4, -6.0], "area_angstrom2": 85.4, "formula": "Cd32Ir24Se20Te17V74", "electron_barrier_eV": -0.29, "hole_barrier_eV": 1.39, "interface_energy_J_per_m2": 1.51, "rough_electron_barriers_at_the_semiconductors_upper_and_lower_faces_from_the_field_in_its_middle_eV": [-0.51, -0.07], "k_mesh": [4, 2, 1], "largest_force_eV_per_angstrom": 0.113, "relaxation_settled": true, "thickest_mixed_layer_angstrom": 0.0, "contact_atoms": 98, "contact_atoms_over_3.6_angstrom_from_the_semiconductors": 67, "structure_from_the_learned_potential": {"lattice_angstrom": [[0.0, 6.324, 0.0], [-13.502, 0.0, 0.0], [-4.411, -1.975, 40.577]], "species": ["V", "V", "V", "V", "V", "V", "V", "Ir", "Ir", "Ir", "V", "V", "V", "Ir", "V", "V", "V", "V", "V", "V", "Se", "Se", "Se", "Te", "Cd", "Cd", "Se", "Te", "Te", "Te", "Cd", "Cd", "Cd", "Se", "Cd", "Se", "Cd", "Se", "Cd", "Cd", "Te", "Cd", "Te", "Cd", "Te", "Se", "Cd", "Se", "Cd", "Se", "Cd", "Cd", "Te", "Cd", "Te", "Cd", "Te", "Se", "Cd", "Se", "Cd", "Se", "Cd", "Cd", "Te", "Cd", "Te", "Cd", "Te", "Se", "Cd", "Se", "Cd", "Se", "Cd", "Cd", "Cd", "Cd", "Te", "Te", "Te", "Cd", "Se", "Te", "Se", "Se", "Se", "Cd", "Cd", "V", "V", "V", "V", "V", "V", "Ir", "V", "Ir", "Ir", "V", "Ir", "V", "V", "V", "V", "V", "V", "V", "V", "V", "V", "V", "V", "V", "V", "Ir", "Ir", "Ir", "Ir", "V", "V", "V", "V", "Ir", "Ir", "Ir", "Ir", "V", "V", "V", "V", "V", "V", "V", "V", "V", "V", "V", "V", "V", "V", "V", "V", "V", "V", "V", "V", "Ir", "Ir", "Ir", "Ir", "V", "V", "V", "V", "Ir", "Ir", "Ir", "Ir", "V", "V", "V", "V", "V", "V", "V", "V"], "cartesian_positions_angstrom": [[-10.862, 1.386, -15.867], [-0.748, 4.6, -15.863], [-7.49, 4.581, -15.846], [-4.075, 1.448, -15.828], [-11.73, 3.756, -14.808], [-3.262, 5.382, -14.707], [-4.955, 3.813, -14.727], [-5.798, 6.18, -14.716], [-12.546, 6.098, -14.666], [-9.177, 3.002, -14.662], [-8.328, 0.626, -14.67], [-10.023, 5.362, -14.665], [-6.622, 2.23, -14.659], [-2.389, 3.044, -14.571], [-13.359, 2.326, -14.608], [-1.576, 0.637, -14.541], [-10.773, 1.368, -13.517], [-4.147, 1.434, -13.502], [-7.504, 4.646, -13.517], [-0.758, 4.816, -13.292], [-13.027, 1.008, -12.513], [-2.781, 6.058, -12.394], [-9.153, 6.165, -12.394], [-5.772, 3.12, -12.199], [-11.229, 3.745, -12.063], [-2.07, 2.668, -11.792], [-0.03, 4.352, -10.908], [-11.228, 1.728, -9.288], [-6.832, 1.641, -9.138], [-2.267, 1.621, -9.126], [-13.444, -0.036, -9.001], [-4.59, 0.304, -8.339], [-9.082, 0.274, -8.329], [-9.067, 4.626, -6.654], [-11.365, 3.14, -6.858], [-4.482, 4.641, -6.674], [-6.779, 3.206, -6.812], [0.025, 4.79, -6.763], [-2.139, 3.249, -6.801], [-9.002, 6.213, -4.5], [-11.252, 1.58, -4.5], [-4.501, 6.213, -4.5], [-6.751, 1.58, -4.5], [0.0, 6.213, -4.5], [-2.25, 1.58, -4.5], [-9.002, 4.744, -2.25], [-11.252, 3.273, -2.25], [-4.501, 4.744, -2.25], [-6.751, 3.273, -2.25], [0.0, 4.744, -2.25], [-2.25, 3.273, -2.25], [-9.002, 6.213, 0.0], [-11.252, 1.58, 0.0], [-4.501, 6.213, 0.0], [-6.751, 1.58, 0.0], [0.0, 6.213, 0.0], [-2.25, 1.58, 0.0], [-9.002, 4.744, 2.25], [-11.252, 3.273, 2.25], [-4.501, 4.744, 2.25], [-6.751, 3.273, 2.25], [0.0, 4.744, 2.25], [-2.25, 3.273, 2.25], [-9.002, 6.213, 4.5], [-11.252, 1.58, 4.5], [-4.501, 6.213, 4.5], [-6.751, 1.58, 4.5], [0.0, 6.213, 4.5], [-2.25, 1.58, 4.5], [-9.012, 4.809, 6.824], [-11.198, 3.21, 6.79], [-4.51, 4.679, 6.708], [-6.79, 3.285, 6.71], [0.033, 4.618, 6.678], [-2.255, 3.242, 6.758], [-8.943, 0.339, 8.737], [-13.334, 6.167, 8.75], [-4.706, 6.251, 8.781], [-2.234, 1.296, 8.818], [-6.631, 1.904, 9.164], [-11.355, 1.712, 9.21], [-1.897, 1.968, 11.442], [-3.146, 4.368, 11.437], [-6.259, 5.323, 11.446], [-10.043, 4.508, 11.489], [-13.15, 5.459, 11.623], [-8.848, 1.667, 11.872], [-12.095, 2.395, 12.04], [-5.315, 2.353, 12.101], [-8.498, 5.78, 12.72], [-1.779, 5.84, 12.749], [-4.3, 4.957, 13.724], [-11.06, 4.965, 13.74], [-9.362, 3.424, 13.777], [-2.621, 3.408, 13.828], [-0.048, 4.157, 13.829], [-12.726, 0.29, 13.875], [-3.433, 1.064, 13.889], [-10.26, 1.06, 13.883], [-5.936, 0.272, 13.908], [-6.794, 4.164, 13.896], [-7.614, 1.828, 13.972], [-0.869, 1.84, 14.021], [-11.866, 2.636, 15.011], [-5.106, 2.624, 15.028], [-8.518, 5.769, 15.038], [-1.746, 5.745, 15.047], [-5.983, 4.972, 16.256], [-2.606, 1.813, 16.31], [-12.737, 4.969, 16.233], [-9.363, 1.809, 16.259], [-4.282, 0.228, 16.264], [-0.906, 3.399, 16.277], [-11.04, 0.232, 16.259], [-7.664, 3.4, 16.269], [-6.812, 1.018, 16.307], [-3.455, 4.185, 16.236], [-0.06, 1.016, 16.308], [-10.207, 4.185, 16.22], [-8.518, 5.756, 17.449], [-5.136, 2.605, 17.481], [-1.764, 5.753, 17.452], [-11.883, 2.604, 17.478], [-6.827, 4.188, 18.683], [-3.448, 1.016, 18.683], [-0.073, 4.187, 18.674], [-10.193, 1.019, 18.672], [-5.987, 0.226, 18.692], [-2.614, 3.396, 18.675], [-12.736, 0.224, 18.687], [-9.363, 3.397, 18.666], [-7.664, 1.81, 18.692], [-4.283, 4.97, 18.676], [-0.912, 1.808, 18.692], [-11.031, 4.97, 18.667], [-8.512, 5.764, 19.895], [-5.139, 2.602, 19.879], [-1.761, 5.761, 19.892], [-11.884, 2.601, 19.861], [-5.986, 4.976, 21.11], [-2.61, 1.811, 21.085], [-12.734, 4.972, 21.098], [-9.362, 1.816, 21.092], [-4.29, 0.23, 21.098], [-0.904, 3.394, 21.088], [-11.035, 0.236, 21.091], [-7.656, 3.401, 21.104], [-6.823, 1.022, 21.112], [-3.454, 4.185, 21.098], [-0.07, 1.02, 21.099], [-10.2, 4.186, 21.091], [-8.508, 5.77, 22.327], [-5.138, 2.606, 22.321], [-1.762, 5.755, 22.314], [-11.887, 2.603, 22.321], [-6.813, 4.204, 23.529], [-3.458, 1.012, 23.477], [-0.075, 4.18, 23.512], [-10.202, 1.028, 23.501], [-5.988, 0.244, 23.572], [-2.612, 3.39, 23.484], [-12.742, 0.232, 23.521], [-9.357, 3.404, 23.493], [-7.65, 1.812, 23.518], [-4.281, 4.971, 23.573], [-0.909, 1.803, 23.496], [-11.036, 4.98, 23.512]]}, "structure_relaxed_in_r2scan": {"lattice_angstrom": [[0.0, 6.324, 0.0], [-13.502, 0.0, 0.0], [-4.405, -2.039, 40.575]], "species": ["V", "V", "V", "V", "V", "V", "V", "Ir", "Ir", "Ir", "V", "V", "V", "Ir", "V", "V", "V", "V", "V", "V", "Se", "Se", "Se", "Te", "Cd", "Cd", "Se", "Te", "Te", "Te", "Cd", "Cd", "Cd", "Se", "Cd", "Se", "Cd", "Se", "Cd", "Cd", "Te", "Cd", "Te", "Cd", "Te", "Se", "Cd", "Se", "Cd", "Se", "Cd", "Cd", "Te", "Cd", "Te", "Cd", "Te", "Se", "Cd", "Se", "Cd", "Se", "Cd", "Cd", "Te", "Cd", "Te", "Cd", "Te", "Se", "Cd", "Se", "Cd", "Se", "Cd", "Cd", "Cd", "Cd", "Te", "Te", "Te", "Cd", "Se", "Te", "Se", "Se", "Se", "Cd", "Cd", "V", "V", "V", "V", "V", "V", "Ir", "V", "Ir", "Ir", "V", "Ir", "V", "V", "V", "V", "V", "V", "V", "V", "V", "V", "V", "V", "V", "V", "Ir", "Ir", "Ir", "Ir", "V", "V", "V", "V", "Ir", "Ir", "Ir", "Ir", "V", "V", "V", "V", "V", "V", "V", "V", "V", "V", "V", "V", "V", "V", "V", "V", "V", "V", "V", "V", "Ir", "Ir", "Ir", "Ir", "V", "V", "V", "V", "Ir", "Ir", "Ir", "Ir", "V", "V", "V", "V", "V", "V", "V", "V"], "cartesian_positions_angstrom": [[-10.878, 1.478, -15.879], [-0.754, 4.666, -15.867], [-7.502, 4.664, -15.885], [-4.087, 1.512, -15.862], [-11.713, 3.832, -14.86], [-3.297, 5.452, -14.71], [-4.972, 3.879, -14.702], [-5.815, 6.259, -14.737], [-12.537, 6.18, -14.692], [-9.172, 3.092, -14.663], [-8.316, 0.704, -14.693], [-10.006, 5.461, -14.692], [-6.641, 2.311, -14.663], [-2.423, 3.099, -14.584], [-13.393, 2.39, -14.623], [-1.592, 0.685, -14.507], [-10.775, 1.467, -13.581], [-4.153, 1.507, -13.536], [-7.51, 4.704, -13.536], [-0.756, 4.847, -13.384], [-13.061, 1.041, -12.563], [-2.836, 6.064, -12.387], [-9.121, 6.268, -12.388], [-5.792, 3.156, -12.188], [-11.086, 3.995, -12.188], [-2.1, 2.721, -11.82], [0.064, 4.305, -10.947], [-11.219, 1.652, -9.259], [-6.845, 1.549, -9.13], [-2.245, 1.603, -9.128], [-13.44, -0.105, -9.073], [-4.56, 0.261, -8.372], [-9.103, 0.221, -8.263], [-9.055, 4.57, -6.598], [-11.381, 3.128, -6.889], [-4.475, 4.628, -6.659], [-6.758, 3.18, -6.859], [0.023, 4.786, -6.752], [-2.131, 3.244, -6.824], [-9.002, 6.213, -4.5], [-11.252, 1.58, -4.5], [-4.501, 6.213, -4.5], [-6.751, 1.58, -4.5], [0.0, 6.213, -4.5], [-2.25, 1.58, -4.5], [-9.002, 4.744, -2.25], [-11.252, 3.273, -2.25], [-4.501, 4.744, -2.25], [-6.751, 3.273, -2.25], [0.0, 4.744, -2.25], [-2.25, 3.273, -2.25], [-9.002, 6.213, 0.0], [-11.252, 1.58, 0.0], [-4.501, 6.213, 0.0], [-6.751, 1.58, 0.0], [0.0, 6.213, 0.0], [-2.25, 1.58, 0.0], [-9.002, 4.744, 2.25], [-11.252, 3.273, 2.25], [-4.501, 4.744, 2.25], [-6.751, 3.273, 2.25], [0.0, 4.744, 2.25], [-2.25, 3.273, 2.25], [-9.002, 6.213, 4.5], [-11.252, 1.58, 4.5], [-4.501, 6.213, 4.5], [-6.751, 1.58, 4.5], [0.0, 6.213, 4.5], [-2.25, 1.58, 4.5], [-9.007, 4.817, 6.828], [-11.171, 3.196, 6.825], [-4.499, 4.654, 6.671], [-6.8, 3.282, 6.738], [0.042, 4.594, 6.658], [-2.244, 3.21, 6.807], [-8.929, 0.226, 8.909], [-13.31, 6.123, 8.771], [-4.724, 6.222, 8.766], [-2.235, 1.234, 8.83], [-6.636, 1.878, 9.15], [-11.334, 1.68, 9.211], [-1.806, 2.011, 11.434], [-3.11, 4.391, 11.43], [-6.239, 5.344, 11.45], [-10.006, 4.538, 11.43], [-13.103, 5.378, 11.65], [-8.842, 1.697, 11.85], [-12.16, 2.422, 12.036], [-5.304, 2.404, 12.104], [-8.486, 5.81, 12.747], [-1.755, 5.865, 12.816], [-4.295, 4.986, 13.678], [-11.075, 5.032, 13.646], [-9.386, 3.46, 13.694], [-2.606, 3.44, 13.805], [-0.067, 4.191, 13.9], [-12.763, 0.339, 13.852], [-3.436, 1.071, 13.88], [-10.268, 1.095, 13.852], [-5.938, 0.309, 13.88], [-6.813, 4.19, 13.893], [-7.629, 1.851, 13.949], [-0.884, 1.837, 13.998], [-11.856, 2.644, 14.957], [-5.106, 2.628, 14.976], [-8.527, 5.79, 15.025], [-1.756, 5.77, 15.064], [-5.975, 4.977, 16.225], [-2.606, 1.833, 16.276], [-12.724, 4.979, 16.219], [-9.358, 1.825, 16.227], [-4.304, 0.261, 16.227], [-0.915, 3.421, 16.276], [-11.058, 0.259, 16.225], [-7.672, 3.426, 16.25], [-6.818, 1.042, 16.277], [-3.462, 4.199, 16.193], [-0.06, 1.045, 16.286], [-10.209, 4.204, 16.161], [-8.526, 5.785, 17.436], [-5.138, 2.626, 17.464], [-1.777, 5.777, 17.457], [-11.878, 2.631, 17.459], [-6.834, 4.202, 18.67], [-3.46, 1.038, 18.668], [-0.079, 4.196, 18.67], [-10.206, 1.037, 18.659], [-5.989, 0.255, 18.664], [-2.617, 3.42, 18.652], [-12.732, 0.25, 18.659], [-9.361, 3.418, 18.633], [-7.675, 1.814, 18.661], [-4.303, 4.985, 18.64], [-0.922, 1.812, 18.666], [-11.045, 4.984, 18.632], [-8.515, 5.784, 19.878], [-5.147, 2.623, 19.849], [-1.767, 5.78, 19.876], [-11.886, 2.622, 19.846], [-5.983, 4.978, 21.1], [-2.616, 1.812, 21.076], [-12.728, 4.976, 21.086], [-9.361, 1.819, 21.087], [-4.309, 0.252, 21.08], [-0.92, 3.412, 21.072], [-11.045, 0.259, 21.079], [-7.67, 3.419, 21.096], [-6.827, 1.039, 21.097], [-3.465, 4.196, 21.075], [-0.069, 1.032, 21.081], [-10.203, 4.201, 21.066], [-8.507, 5.782, 22.293], [-5.151, 2.618, 22.296], [-1.762, 5.765, 22.267], [-11.892, 2.616, 22.282], [-6.818, 4.209, 23.528], [-3.462, 1.024, 23.446], [-0.084, 4.195, 23.484], [-10.203, 1.041, 23.488], [-5.982, 0.26, 23.581], [-2.608, 3.412, 23.466], [-12.741, 0.256, 23.539], [-9.35, 3.425, 23.486], [-7.668, 1.819, 23.533], [-4.291, 4.974, 23.576], [-0.923, 1.813, 23.482], [-11.046, 4.987, 23.504]]}}], "notes_on_the_results": {"notes": ["in cell 1 the two interfaces together are rich in the semiconductor's anions, as the search could choose among a face's endings and add atoms; a real contact with fewer to draw on could have another barrier", "at electron barriers under 0.14 eV the Fermi level is inside r²SCAN's own conduction band, whose electrons may hold the barrier up", "the search could add or remove atoms at the chemical potentials given, as if from a reservoir, and the interface energy includes what that gained; had the two crystals been their only source, with pure elements left over or the alloy's proportions shifted, the same cells would give 1.84 J/m², or less if those elements reacted in turn"]}, "run_times": ["structure search with the learned potential PET-MAD, 3 runs (110 to 167 atoms): 702 to 1,127 s each on 16 vCPUs (AMD EPYC).", "r²SCAN relaxation in our DFT code (167 atoms): 754 s on 16 vCPUs (AMD EPYC).", "r²SCAN single point in our DFT code (167 atoms): 441 s on 60 vCPUs (AMD EPYC)."]}